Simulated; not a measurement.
{"formula": "TeO2", "space_group": "Fdd2", "property": "point defect", "of": {"defect": "F on O's site"}, "method": {"name": "r²SCAN supercell at one k-point, searched from several starting structures in PBEsol, relaxed in VASP, given its energies by single points in our DFT code, corrected for its size, and set against HSE06's band edges", "program": "VASP 6.6.1 for the supercells' structures, with our DFT code for their energies, our DFT code for the band edges and the permittivity, and pydefect 0.10.1 for the correction", "known_error": "Twenty donors' levels were 0.15 eV from measured ones on average, but the seven deeper than 0.1 eV were 0.4 off and the worst 1.4; formation energies were 0.5 eV off for Schottky and Frenkel pairs, nearly all in halides, and a like calculation of neutral oxygen vacancies was 0.8 eV off. All those tests but the oxygen vacancies' had VASP's energies for the supercells, and not our DFT code's. The cells weren't relaxed again in our DFT code, which would usually change the energies only slightly. A capture's relaxation and emission peak are more sensitive to that."}, "notes": ["Charges from +1 to −3 were calculated, in a supercell of 54 atoms whose images lie 10.0 Å apart. There, at one mean-value k-point, away from Γ, VASP relaxed 20 defect structures with PBEsol, and then, with r²SCAN, the best at each charge that the defect held. A relaxation stops, often at its first step in the second functional, once it is predicted to gain under 4 meV more in the first or 8 meV in the second, and that gain is counted. One that runs out of steps may have up to 50 meV left. The size correction (after Kumagai and Oba) uses a static permittivity of 5 to 28 by axis.", "The remaining notes are on the crystal's structure and ground state.", "The gap in r²SCAN is typically 20 to 30% too narrow, by our tests."], "caution": "Some of these results are doubtful; see the notes after them.", "structure": {"cell": {"a": 8.207, "b": 10.389, "c": 4.496}, "sites": [["Te", "8a", 0, 0, 0], ["O", "16b", 0.1015, 0.1879, 0.9641]], "relaxed_in": "r²SCAN", "starting_structure": "a calculated one from the Alexandria database"}, "values": {"host_band_gap_eV": 4.4, "stable_charges": [1, -1], "further_charges_may_be_stable": true, "transition_levels": [{"charges": "+1/-1", "above_valence_band_eV": 2.83, "below_conduction_band_eV": 1.57}], "formation_energy_with_fermi_level_at_valence_band_top_eV": {"+1": -1.61, "0": 1.31, "-1": 4.05}, "formation_energy_with_fermi_level_in_mid_gap_eV": 0.59, "growth_for_these_energies": {"favours_the_defect": "most", "chemical_potentials_from_elements_at_0_K_eV": {"F": -2.94, "O": -1.56}, "in_equilibrium_with": ["elemental Te", "solid Te₂O₃F₂ from the Materials Project"]}, "capture_of_a_carrier": {"charge_before": -1, "captures": "hole", "zero_phonon_line_eV": 2.74, "relaxation_energy_eV": 0.98, "mean_phonon_energy_meV": 46, "huang_rhys_factor": null, "classical_barrier_to_nonradiative_capture_eV": 0.79, "emission_peak_if_radiative_eV": 1.76, "emission_width_at_300_K_eV": 0.59}}, "ground_state": {"method": "r²SCAN", "program": "our DFT code", "energy_above_hull_meV_per_atom": 15, "magnetic_order": "none"}, "notes_on_the_results": {"notes": ["Aligned by the mean electrostatic potential, HSE06's valence-band top lies 0.55 eV below r²SCAN's, and its conduction-band bottom 0.31 eV above r²SCAN's, whose gap is 3.54 eV with the supercell's settings. These values leave out spin–orbit coupling, which narrows the ground state's gap by 0.04 eV. Unless it is said below, a deep level stays put while those edges move, so its depth changes by that edge's shift.", "The formation energies and levels are from single points in our DFT code with r²SCAN, at the same k-point, on the structures that VASP relaxed: the perfect cell's and the defect's at charges of +1, 0, −1, −2 and −3. The elements' energies are our DFT code's too, as the chemical potentials are. The structures, the spins, the orbitals that decide which states count and the relaxation that follows a capture are VASP's. So are r²SCAN's own gap and band edges above, and the energy by which the perfect crystal traps a carrier, which therefore compares only roughly with the energies here.", "The level (+1/−1) takes more than one electron at once, but there the charge 0 lies 0.09 eV higher, so near that a negative U isn't shown.", "At a charge of +1, it has 1 Te at 1.94 Å, where O had 2 Te at 1.89 to 2.13 Å (of which 1 Te is now 2.61 Å away), and lies 0.3 Å off the site. At a charge of −1, it has 1 Te at 2.05 Å and 1 O at 2.46 Å, where O had 2 Te at 1.89 to 2.13 Å (of which 1 Te is now 3.00 Å away), and lies 1.3 Å off the site. At a charge of −3, it has 1 Te at 1.98 Å, where O had 2 Te at 1.89 to 2.13 Å (of which 1 Te is now 3.42 Å away), and lies 1.9 Å off the site, and one O atom has moved 1.8 Å off its site.", "At a charge of −1 the defect can capture a hole from the valence-band top, which frees 2.74 eV. The atoms then move, by 6.9 amu^½ Å in mass-weighted distance, and give 0.98 eV to phonons, so the emission peaks at 1.76 eV. Of that relaxation, 0.32 eV is the correction for the cell's size, mostly for the ions' polarisation beyond it. The motion and its forces are only those within the cell. By the forces that set off that motion, the phonons' mean energy is 46 meV, and so the Huang–Rhys factor is 21. That makes the band 0.50 eV wide at half its height in the cold, and 0.59 eV at 300 K. The two states' parabolas cross 0.79 eV up, which is the classical barrier to capture without light. Any error in HSE06's gap passes into these energies. This capture is at the level (0/−1), 2.74 eV above the valence-band top and 1.66 eV below the conduction-band bottom. That isn't among the levels above, since the state at a charge of 0 misses being stable by 0.09 eV where it comes nearest. In that state, with one unpaired electron and 66% of the atoms' spin on one Te, it has 1 Te at 2.08 Å, where O had 2 Te at 1.89 to 2.13 Å (of which 1 Te is now 2.65 Å away), and lies 0.6 Å off the site. Stiff modes rule the phonons' mean energy, and far softer ones the atoms' motion, so that Huang–Rhys factor can't be trusted. The hole is taken from its band's edge, though by this method it first traps itself in this crystal, by 0.46 eV, which would lower the zero-phonon line by as much. In our tests in GaN, this method's emission peaks were 0.15 to 0.9 eV too low.", "At a charge of −3 at least one starting structure didn't settle, or rearranged the whole cell, and is left out.", "At a charge of −3, but for the move of the conduction-band bottom to HSE06's, electrons are bound hardly more deeply than in the perfect crystal, if at all, and may lie on the host. So that charge isn't counted. Whether a charge more negative than −1 is stable isn't known, since that turns on an energy that this method can't give.", "These numbers aren't settled, and are only for information. With the Fermi level at the valence-band top, the formation energy came out at 7.82 eV at a charge of −2 and 10.48 eV at −3. Counted from the valence-band top, the runs put the level (−1/−3) at 3.22 eV.", "F₂ and O₂ are taken as no richer than at 1000 K and 1 bar, and all else is at 0 K. With the Fermi level less than 1.61 eV above the valence-band top, or less than 0.35 eV below the conduction-band bottom, its energy is below zero, so it would form until it had pushed the Fermi level back.", "Only the nearest neighbours are listed, so longer bonds may be left out. HSE06 often makes so wide a gap too narrow, by a few tenths of an eV or, in the widest, by over 2 eV, so levels may lie further from one edge or both than is given, and one just inside the true gap may be missed. The edges' error also passes into the formation energies of charged states, and of those with a shallow or localised carrier.", "The remaining notes are on the crystal's structure and ground state.", "The crystal lies 15 meV per atom above another structure of this formula, a measured one (COD 1520934) in space group P2_12_12_1.", "Another structure of this formula, a measured one (COD 1530871) in space group P4_32_12, lies 14 meV per atom below the crystal."]}, "run_times": {"this_property": ["Our DFT code, r²SCAN single point (6 atoms, 5×5×5 k-mesh): 5 s on 4 vCPUs (AMD EPYC).", "Our DFT code, HSE06 single point with band energies (6 atoms, 75 k-points, bands at 3 k-points): 23 s on 16 vCPUs (AMD EPYC).", "Our DFT code, r²SCAN single point with band energies (6 atoms, 7×7×7 k-mesh, bands at 4 k-points): 8 s on 4 vCPUs (AMD EPYC).", "Our DFT code, r²SCAN DFPT Γ-point phonons, permittivity and Born charges with their ground state (6 atoms, 5×5×5 k-mesh, further k-points of its own for the field's response): 11 s on 16 vCPUs (AMD EPYC).", "pydefect, finite-size charge corrections, 22 runs: 2 to 3 s each on 4 vCPUs (AMD EPYC), summing to 46 s.", "Our DFT code, r²SCAN single point, 6 runs (54 atoms, 1 k-point): from 24 s (charged cell) to 77 s (spin-polarised) on 4 vCPUs (Intel Xeon), summing to 4.5 min.", "Its runs, timed or not, include those on the perfect crystal, and any on an element, but not those behind its hull of competing phases."]}}